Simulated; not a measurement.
{"formula": "Rb2TiF6", "space_group": "Fm-3m", "property": "surface energy and band edges", "of": {"face": "(3 3 1)", "termination": "2 F, with RbF at 0.83 Å beneath it as cut"}, "method": {"name": "r²SCAN on a slab, with HSE06 for the band edges that are marked so", "program": "dft", "known_error": "In our tests on ten faces, ionisation energies were on average 0.4 eV off in HSE06 and 0.8 in r²SCAN, and up to 1.1 and 1.7 too low (MgO), and seven faces' affinities 0.3 and 0.4 eV off on average, and up to 0.9 and 1.2; the surface energy is untested."}, "notes": ["The band edges are the crystal's own, and leave out the face's states in the gap.", "The cut isn't flat, but goes round some atoms.", "The cut breaks 22.5 Rb–F (3.04 Å) bonds per nm², for the two new faces together.", "The slab is bare and stoichiometric. A learned potential (PET-OMat) chose its cut and starting positions, from which r²SCAN relaxed it, with its middle held. A reconstruction may have been missed.", "The remaining notes are on the crystal's structure and ground state.", "The gap of a halide in r²SCAN is typically 25 to 35% too narrow, by our tests."], "structure": {"cell": {"a": 8.574}, "sites": [["Rb", "8c", 0.25, 0.25, 0.25], ["Ti", "4a", 0, 0, 0], ["F", "24e", 0.2182, 0, 0]], "relaxed_in": "r²SCAN", "starting_structure": "a calculated one from the Materials Cloud three-dimensional crystals database, as copied in the data set Massive Atomic Diversity", "slab": {"atoms": 81, "thickness_A": 17.7, "surface_cell": {"a": 6.06, "b": 13.56, "gamma": 77.1}}}, "values": {"surface_energy_J_per_m2": 0.15, "ionisation_energy_eV": 9.03, "electron_affinity_eV": 3.37, "ionisation_energy_hse06_eV": 10.16, "electron_affinity_hse06_eV": 2.83, "gap_at_face_eV": 5.3, "filled_surface_states_above_valence_top_eV": 0.35, "tensile_surface_stress_averaged_over_directions_N_per_m": 0.0, "outer_atoms_move_out_from_slab_middle_A": {"F": -0.09}}, "ground_state": {"method": "r²SCAN", "program": "dft", "energy_above_hull_meV_per_atom": 19, "magnetic_order": "none"}, "notes_on_the_results": {"notes": ["The remaining notes are on the crystal's structure and ground state.", "The crystal lies 19 meV per atom above another structure of this formula, one built by analogy with a form of Rb₂HfF₆, in space group P-3m1."]}, "run_times": {"this_property": ["The learned potential PET-OMat, first guess at the structure, which DFT may not use (9 atoms): 9 s on 4 vCPUs (AMD EPYC).", "The learned potential PET-OMat, screening and relaxations of candidate slabs, 3 runs (at most 128 atoms): from 80 s (1 face) to 3.4 min (8 faces) on 16 vCPUs, summing to 7.7 min.", "r²SCAN relaxation in a fixed cell, 6 runs (cell with vacuum): from 17 s (45 atoms, 9 k-points, 3 steps) to 82 s (54 atoms, 9 k-points, 5 steps) on 16 vCPUs (Intel Xeon), summing to 3.7 min.", "r²SCAN single point, 8 runs: from 8 s (9 atoms, 80 k-points) to 56 s (36 atoms, 12 k-points, cell with vacuum) on 4 vCPUs (Intel Xeon), summing to 3.2 min.", "r²SCAN single point, 4 runs (cell with vacuum): from 17 s (45 atoms, 16 k-points) to 70 s (81 atoms, 8 k-points) on 16 vCPUs (Intel Xeon), summing to 2.9 min.", "r²SCAN single point with band energies, 3 runs (cell with vacuum): from 34 s (45 atoms, 16 k-points, bands at 7 k-points) to 2.9 min (81 atoms, 8 k-points, bands at 15 k-points) on 16 vCPUs (Intel Xeon), summing to 4.1 min.", "r²SCAN single point with band energies, 2 runs (9 atoms, bands at 1 k-point): 4 s (3×3×3 k-mesh) and 4 s (4×4×4 k-mesh) on 4 vCPUs (Intel Xeon).", "HSE06 single point with band energies (9 atoms, 3×3×3 k-mesh, bands at 1 k-point): 11 s on 16 vCPUs (Intel Xeon).", "HSE06 single point, 3 runs (cell with vacuum): from 25 s (27 atoms, 4 k-points) to 50 s (54 atoms, 2 k-points) on 16 vCPUs (Intel Xeon), summing to 2.0 min.", "Together these used 5.7 vCPU-hours.", "These runs were for 3 cuts of its faces together."]}}